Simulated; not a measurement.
{"formula": "Mg2GeO4", "space_group": "Fd-3m", "property": "barrier to an ion's migration", "of": {"ion": "Mg", "charge": 2, "mechanism": "vacancy", "path": "the easiest"}, "method": {"name": "HSE06 in a supercell, on paths from nudged elastic bands in the learned potential PET-MAD", "program": "The DFT code, with UPET 0.3.1 and ASE 3.30 for the paths", "known_error": "In our tests on 21 barriers of charged defects in insulators, nearly all of them vacancies, HSE06 missed the measured one by 0.16 eV on average and was too low in 17, where r²SCAN missed by 0.13 eV."}, "notes": ["The barrier is the least energy, above the lowest form of one isolated vacancy, at which the hops that were found join into an endless path. The energy to make the vacancy, its binding to other defects, and zero-point motion are left out.", "The supercell has 56 atoms and repeats every 8.2 Å, with the crystal's lattice held. The vacancy is made by removing Mg²⁺, against a uniform background charge, so no polaron goes with it. The lattice is r²SCAN's, and HSE06's own could give another barrier. The potential has no notion of charge, so its own energies may be those of another charge.", "The potential's own values and the size corrections come from structures that the learned potential PET-MAD relaxed and DFT didn't. The potential was trained on r²SCAN, and has no notion of charge.", "Each energy has its own size correction, for the strain between the defect and its periodic copies, which the potential finds in a cell of 224 atoms. By a sum over point charges, the charge's interaction with its copies makes the barrier too high by about 0.6 eV divided by the static permittivity, which wasn't calculated.", "HSE06 samples the supercell's whole zone with one special k-point.", "The search follows a limited number of forms and hops, and can miss a lower path.", "Fixed settings of the search for hops, unless a run says otherwise: BFGS relaxes the defect's forms to 0.015 eV/Å or for 150 steps, whichever comes first. A band starts with 5 to 9 images between its ends, and has springs of 1 eV/Å² and the improved tangent. FIRE moves it to 0.3 eV/Å or for 25 steps, and then, with its top image climbing and looser limits for the others, to 0.04 eV/Å or for 80 steps. A band that passes a resting place is split there. A top image that hasn't settled is then moved on its own, by BFGS. A hop is given up if its ends relax to other places, if over 0.12 eV/Å is left on its top image, or if an atom jumps over 2.2 Å between images. In a larger cell BFGS relaxes each form and saddle to 0.01 eV/Å or for 110 steps, with a saddle kept from moving along its band. Any band still running 120 minutes into the search is stopped, and so is any relaxation at 180 minutes.", "Fixed settings of DFT's correction of a hop: it takes up to 10 quasi-Newton steps, which start from the potential's force constants and move no atom over 0.2 Å. They end once the next is predicted to change the energy by under 0.02 eV, or 0.06 after the last that is allowed, and that change is added. A saddle whose first forces reach 0.15 eV/Å (rms) is also tested by a step off it, if any step is left. HSE06 takes its own such steps after the semilocal functional's, from that one's geometry and force constants wherever it has settled the cell.", "The remaining notes are on the crystal's structure and ground state.", "The measured crystal that matches it was made under high pressure, and may be only metastable at normal pressure.", "The gap in r²SCAN is typically 20 to 30% too narrow, by our tests."], "caution": "The crystal's structure or ground state is in some doubt; see the notes after the results.", "values": {"barrier_eV": 0.75, "path_crosses_the_crystal": "in all three directions", "hops_calculated_in_DFT": [{"between": "two Mg sites", "length_Å": 2.92, "direction": "along ⟨110⟩", "saddle_above_the_lowest_form_eV": 0.75}], "neighbours_of_the_moving_ion": {"at_the_limiting_saddle": "3 O at 1.85 to 1.92 Å, 1 more O at 2.32 Å and 3 Ge at 2.78 to 3.13 Å", "nearest_other_atom_there": "O at 2.86 Å", "nearest_O_there_had_they_not_moved": "1.63 to 1.80 Å", "nearest_O_when_it_is_on_its_lattice_site": "6 at 2.06 Å"}, "size_correction_in_the_barrier_eV": -0.11, "by_the_learned_potential_alone": {"barrier_eV": 0.75, "energies_along_the_limiting_hop_without_size_correction_eV": [0.0, 0.14, 0.61, 0.86, 0.8, 0.86, 0.63, 0.14, 0.0], "limiting_hop_bows_by_Å": 0.6}}, "structure": {"origin_choice": 2, "cell": {"a": 8.248}, "sites": [["Mg", "16c", 0, 0, 0], ["Ge", "8b", 0.375, 0.375, 0.375], ["O", "32e", 0.2502, 0.2502, 0.2502]], "relaxed_in": "r²SCAN", "starting_structure": "a measured one from the Crystallography Open Database"}, "ground_state": {"method": "r²SCAN", "program": "dft", "energy_above_hull_meV_per_atom": 0, "magnetic_order": "none"}, "notes_on_the_results": {"notes": ["In the potential, and before any correction for the cell's size, the limiting hop has a resting place on the way, 0.06 eV below the saddle.", "For comparison, r²SCAN by the DFT code puts the limiting saddle 0.79 eV above the same form of the vacancy, with the same correction for the cell's size, where HSE06 has 0.75.", "On the vacancy as r²SCAN had relaxed it, HSE06 found forces of 0.19 eV/Å (rms), and took 1 step, which moved atoms by up to 0.01 Å. On the saddle as r²SCAN had relaxed it, HSE06 found forces of 0.17 eV/Å (rms), and took 1 step, which moved atoms by up to 0.02 Å.", "In the supercell the potential has 0.86 eV for the saddle that limits its own easiest path, and on the same structures, with no atom moved, a second potential, PET-OMat, has 0.95 eV.", "The remaining notes are on the crystal's structure and ground state.", "Learned potentials relaxed some other structures of this formula and put them higher, and DFT didn't calculate them, so one may still be lower."]}, "run_times": {"this_property": ["HSE06 single point, 6 runs: from 7 s (14 atoms, 3×3×3 k-mesh) to 24 s (55 atoms, 1 k-point, charged cell) on 16 vCPUs (AMD EPYC), summing to 1.8 min.", "r²SCAN single point, 6 runs: from 2 s (14 atoms, 3×3×3 k-mesh) to 6 s (55 atoms, 1 k-point, charged cell) on 4 vCPUs (AMD EPYC), summing to 28 s.", "The learned potential PET-MAD, relaxations and nudged elastic bands for a vacancy's hops (55 atoms, at least 1 path, minima and saddles relaxed again with 223 atoms): 86 s on 16 vCPUs (Intel Xeon).", "The learned potential PET-MAD, finite-difference Hessian to precondition DFT's steps, 2 runs (55 atoms): 31 to 33 s each on 4 vCPUs (Intel Xeon).", "Together these used 57 vCPU-minutes."]}}